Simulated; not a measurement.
{"formula": "CeGdAs", "space_group": "I4/mmm", "property": "Mössbauer parameters", "of": {"nucleus": "155Gd"}, "method": {"name": "r²SCAN", "program": "dft", "known_error": "In our tests its isomer shifts missed 17 measured ones by 0.02 mm/s on average, of a range of 0.7."}, "notes": ["The parameters are for atoms at rest. Velocities are for the γ ray of 86.5 keV. The coupling is eQVzz, for the ground level's tabulated quadrupole moment Q of +1270 mb (Stone, IAEA, INDC(NDS)-0833, 2021).", "The isomer shift is against a source in SmPd₃, from the density at the nucleus by a straight line that is fitted to the measured shifts of 17 sites. Thirteen of those sites are in closely related silicides, and none is in an oxide. In our tests on three metals, Vzz was 0.4 to 1.6 times the measured one.", "Spin–orbit coupling is left out, which can move the gradients at and beside Ce and Gd. In our tests it moved some heavy elements' by next to nothing, and Bi's in Bi₂Se₃ by over half.", "The gradients are those of the magnetic state, whose order, uneven filling of the orbitals or slight distortion can give a site a gradient or an asymmetry that the structure's symmetry forbids.", "The remaining notes are on the crystal's structure and ground state.", "r²SCAN leaves the 4f electron of trivalent Ce at the Fermi level, which can make an insulator a metal. A partly filled 4f shell has several states in r²SCAN, and a calculation can end in one that is up to 0.1 eV per atom above the lowest.", "r²SCAN can give a metal moments that are too large, or that the real one lacks, and can choose the wrong order."], "structure": {"cell": {"a": 4.166, "c": 16.984}, "sites": [["Ce", "4c", 0, 0.5, 0], ["Gd", "4e", 0, 0, 0.1819], ["As", "4e", 0, 0, 0.361]], "relaxed_in": "r²SCAN", "starting_structure": "a guess, made by putting other elements into another crystal's structure, and relaxing or resizing it with learned potentials"}, "values": {"sites": {"Gd": {"isomer_shift_mm_per_s": 0.53, "quadrupole_coupling_mm_per_s": -1.45, "Vzz_1e21_V_per_m2": -3.29, "asymmetry": 0.06, "Vzz_axis": "along c (towards a neighbouring As)"}}}, "ground_state": {"method": "r²SCAN", "program": "dft", "energy_above_hull_meV_per_atom": 0, "magnetic_order": "ferrimagnetic"}, "notes_on_the_results": {"notes": ["No hyperfine field is given, since in our tests at Eu and Gd its contact part was 3 to 8 times the whole measured field."]}, "run_times": {"this_property": ["r²SCAN single point with electric field gradients (6 atoms, 2,700 k-points, spin-polarised): 8.8 min on 32 vCPUs (Intel Xeon).", "r²SCAN single point with electric field gradients (6 atoms, 1,600 k-points, spin-polarised): 3.6 min on 16 vCPUs (Intel Xeon).", "Together these used 5.6 vCPU-hours."]}}